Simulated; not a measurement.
{"material": "HfO2 with Se on 1.56% of the anion sites, stress-free", "wanted": "its permittivity, stiffness and piezoelectric constants", "series": ["Fluorite oxides with 1 Se on anion sites, in a cell of 32 formula units, stress-free: the host changes", "HfO2 with n Se on anion sites, in a cell of 32 formula units, stress-free: the number n changes"], "method": "Plane-wave PAW DFT in our DFT code, at 0 K, in a neutral periodic cell of 32 formula units, Hf32O63Se, with a smooth cutoff centred at 570 eV (510 in HSE06). Structures were searched with the learned potential PET-MAD, and relaxed on the forces of r²SCAN+rVV10. Vacancies and guest anions are on the lowest sites that a search of each stress-free phase found. The search for the tetragonal phase leans against forms in which Hf and Zr lose their eighth bond, so such a form can lie lower. The cell's edges are relaxed and its angles held, but for the monoclinic one. Values in r²SCAN, PBEsol, LDA and HSE06 are each relaxed again in that functional, on its own lattice. Gaps are between the last filled and the first empty level on four k-points that include Γ, after a search for lower electronic states. Optical permittivities and Born charges are by perturbation theory, on k-points that our DFT code refines. The ions' harmonic response, the stiffness and the Berry phases are by finite differences on the k-point (¼, ¼, ¼), and in HSE06 on those four points.", "definitions": "Permittivities are relative and at fixed strain, stiffnesses are at fixed field, and piezoelectric constants are the proper ones. All are those of one domain, with no part from moving walls, hopping defects or a change of phase. Axes 1, 2 and 3 are x, y and z, which lie along or near each cell's a, b and c. In the polar phase a is the long axis, and c points along the polarisation as counted from the fluorite structure. The tetragonal phase has a cell like the fluorite's, and its fourfold axis is that of its largest shift, which is usually a. d33f is along c, with the plane across it clamped. A mean is a third of the trace. The effective polar frequency is that at which one vibration with all the Born charges' strength would give the ions' part of the permittivity. The shifts are means along axis 3, for a field or a strain along it, and linearity is tested only there. Coordinations are Hoppe's effective ones.", "known_errors": ["Mean errors of r²SCAN+rVV10 against measurements at room temperature, with marks that were set beforehand: monoclinic and polar fluorites' static permittivity, 17% on 4 values (mark 25%); bulk yttria-stabilised zirconia's static permittivity, 21% on 4 values (mark 20%) and 44% on 1 change with doping, which misses; doped tetragonal and cubic films' static permittivity, 41% on 6 values (mark 25%), which misses; yttria-stabilised zirconia's optical permittivity, 9% on 1 value (mark 10%).", "For HfO2 and its alloys alone, the sizes were off by these amounts: static permittivity −31 to +145% (8 values).", "For ZrO2 and its alloys alone, the sizes were off by these amounts: static permittivity −11 to +27% (6 values); optical permittivity +9% (1 value).", "Laboratories differ by up to about half on these permittivities. Stiffnesses, piezoelectric constants, strained films and uncompensated vacancies weren't checked against measurements.", "Against denser k-meshes, in one or two doped cells, the semilocal permittivities, stiffnesses and e33 moved by 0.2% at most, and the shears' e by under 2%, but the one k-point splits tetragonal HfO2's two equal principal values by up to 6%.", "In 16 polar cells VASP, along our DFT code's patterns of shifts, differed on average by 2.9% in the ions' part of ε33, 3.7% in e33 and 0.6% in C33.", "In 3 doped hafnias, the standard deviation between two or three quasi-random arrangements was 0 to 2% in the monoclinic phase's mean static permittivity, 1 to 5% in the polar one's, 18 to 39% in the tetragonal one's and 7 to 43% in e33.", "In 5 doped zirconias, the standard deviation between two or three quasi-random arrangements was 0 to 1% in the monoclinic phase's mean static permittivity, 1 to 10% in the polar one's, 2 to 7% in the tetragonal one's and 3 to 32% in e33."], "doubts": ["Some of these results are doubtful; see the notes after them."], "phases": {"polar orthorhombic (Pca2₁)": {"mean_static_permittivity": {"r²SCAN+rVV10": 21.7, "r²SCAN": 22.5, "PBEsol": 23.1, "LDA": 21.8, "HSE06": 21.7}, "static_permittivity_11_22_33": {"r²SCAN+rVV10": [19.5, 23.5, 22.2], "r²SCAN": [20.0, 24.5, 23.0], "PBEsol": [20.7, 25.5, 23.0], "LDA": [19.7, 24.1, 21.5], "HSE06": [19.2, 23.4, 22.4]}, "mean_optical_permittivity": {"r²SCAN+rVV10": 4.86, "r²SCAN": 4.84, "PBEsol": 5.29, "LDA": 5.31, "HSE06": 4.53}, "e33_C_per_m2": {"r²SCAN+rVV10": -1.45, "r²SCAN": -1.35, "PBEsol": -1.37, "LDA": -1.49, "HSE06": -1.39}, "e31_C_per_m2": {"r²SCAN+rVV10": -1.57, "r²SCAN": -1.86, "PBEsol": -1.53, "LDA": -1.26, "HSE06": -1.91}, "e32_C_per_m2": {"r²SCAN+rVV10": -1.49, "r²SCAN": -1.52, "PBEsol": -1.43, "LDA": -1.37, "HSE06": -1.48}, "e15_C_per_m2": {"r²SCAN+rVV10": -0.24, "r²SCAN": -0.31, "PBEsol": -0.24, "LDA": -0.17, "HSE06": -0.33}, "e24_C_per_m2": {"r²SCAN+rVV10": 0.67, "r²SCAN": 0.67, "PBEsol": 0.71, "LDA": 0.73, "HSE06": 0.57}, "d33_pm_per_V": {"r²SCAN+rVV10": -2.3, "r²SCAN": -1.8, "PBEsol": -2.2, "LDA": -2.7, "HSE06": -2.0}, "d31_pm_per_V": {"r²SCAN+rVV10": -2.5, "r²SCAN": -3.7, "PBEsol": -2.6, "LDA": -1.4, "HSE06": -4.1}, "d32_pm_per_V": {"r²SCAN+rVV10": -2.0, "r²SCAN": -1.9, "PBEsol": -2.0, "LDA": -1.9, "HSE06": -1.6}, "d15_pm_per_V": {"r²SCAN+rVV10": -2.5, "r²SCAN": -3.4, "PBEsol": -2.7, "LDA": -1.7, "HSE06": -3.8}, "d24_pm_per_V": {"r²SCAN+rVV10": 7.2, "r²SCAN": 7.4, "PBEsol": 8.3, "LDA": 8.1, "HSE06": 6.1}, "d33f_pm_per_V": {"r²SCAN+rVV10": -3.74, "r²SCAN": -3.48, "PBEsol": -3.7, "LDA": -3.89, "HSE06": -3.54}, "C11_C22_C33_GPa": {"r²SCAN+rVV10": [398, 399, 387], "r²SCAN": [374, 397, 388], "PBEsol": [379, 380, 370], "LDA": [416, 399, 384], "HSE06": [365, 402, 392]}, "C23_C13_C12_GPa": {"r²SCAN+rVV10": [132, 114, 159], "r²SCAN": [129, 105, 146], "PBEsol": [129, 113, 154], "LDA": [139, 130, 175], "HSE06": [129, 100, 142]}, "C44_C55_C66_GPa": {"r²SCAN+rVV10": [92, 96, 135], "r²SCAN": [91, 89, 130], "PBEsol": [85, 89, 127], "LDA": [91, 99, 138], "HSE06": [93, 88, 129]}, "Hill_bulk_and_shear_moduli_GPa": {"r²SCAN+rVV10": [221, 115], "r²SCAN": [213, 112], "PBEsol": [213, 107], "LDA": [231, 114], "HSE06": [211, 112]}, "gap_eV": {"r²SCAN+rVV10": 3.69, "r²SCAN": 3.71, "PBEsol": 3.18, "LDA": 3.09, "HSE06": 4.59}, "lattice_constants_A": {"r²SCAN+rVV10": [5.253, 5.043, 5.055], "r²SCAN": [5.269, 5.056, 5.072], "PBEsol": [5.25, 5.043, 5.053], "LDA": [5.203, 5.002, 5.007], "HSE06": [5.267, 5.06, 5.075]}, "what_explains_them_in_r²SCAN+rVV10": {"volume_per_cation_site_A3": 33.48, "density_g_per_cm3": 10.537, "by_element": {"Hf": {"coordination": 6.7, "bond_A": 2.137, "bader_charge_e": 2.72, "mean_born_charge_e": 5.21, "shift_against_O_pm_per_MV_per_cm": 0.7, "shift_against_O_pm_per_percent_of_strain": -1.02}, "O": {"coordination": 3.4, "bond_A": 2.135, "bader_charge_e": -1.37, "mean_born_charge_e": -2.62}, "Se": {"coordination": 3.4, "bond_A": 2.505, "bader_charge_e": -1.03, "mean_born_charge_e": -1.6, "shift_against_O_pm_per_MV_per_cm": -0.37, "shift_against_O_pm_per_percent_of_strain": 1.1}}, "largest_shear_stress_that_the_held_shape_leaves_GPa": 1.7, "anions'_mean_polar_shift_A": 0.302, "vacancies'_and_guest_anions'_sites": [{"what": "Se", "bonded_sites": ["Hf", "Hf", "Hf"]}], "effective_polar_frequency_per_cm": 304, "ions'_part_of_the_permittivity_33": {"linear": 17.4, "between fields of ±1 MV/cm": 17.4}, "with_the_ions_clamped": {"e33_C_per_m2": 0.59, "C33_GPa": 441}, "ions'_part_of_e33_C_per_m2": {"linear": -2.04, "between strains of ±0.5%": -2.05}}}, "tetragonal (P4₂/nmc)": {"mean_static_permittivity": {"r²SCAN+rVV10": 37.2, "r²SCAN": 27.5, "PBEsol": 26.9, "LDA": 32.1}, "static_permittivity's_principal_values": {"r²SCAN+rVV10": [17.4, 38.5, 55.7], "r²SCAN": [16.3, 26.6, 39.8], "PBEsol": [17.4, 27.5, 36.0], "LDA": [18.9, 35.5, 41.9]}, "mean_optical_permittivity": {"r²SCAN+rVV10": 4.77, "r²SCAN": 4.69, "PBEsol": 5.13, "LDA": 5.23}, "gap_eV": {"r²SCAN+rVV10": 3.95, "r²SCAN": 3.98, "PBEsol": 3.36, "LDA": 3.25}, "lattice_constants_A": {"r²SCAN+rVV10": [5.257, 5.085, 5.108], "r²SCAN": [5.3, 5.109, 5.13], "PBEsol": [5.26, 5.093, 5.122], "LDA": [5.181, 5.04, 5.069]}, "share_of_Hf_and_Zr_with_eight_bonds_of_those_that_vacancies_allow": {"r²SCAN+rVV10": 0.44, "r²SCAN": 0.25, "PBEsol": 0.22, "LDA": 0.47}, "no_value": {"r²SCAN+rVV10": "It's unstable against some strain, so nothing that rests on its stiffness is given.", "HSE06": "It relaxed to a structure nearer to the monoclinic phase. It ended 1.19 Å rms from the pure monoclinic phase, with 96 atoms over 0.7 Å from its sites, and 50% of the way to another variant of it."}, "what_explains_them_in_r²SCAN+rVV10": {"volume_per_cation_site_A3": 34.13, "density_g_per_cm3": 10.337, "by_element": {"Hf": {"coordination": 6.3, "bond_A": 2.125, "bader_charge_e": 2.72, "mean_born_charge_e": 5.19, "shift_against_O_pm_per_MV_per_cm": 2.2}, "O": {"coordination": 3.2, "bond_A": 2.126, "bader_charge_e": -1.36, "mean_born_charge_e": -2.61}, "Se": {"coordination": 3.9, "bond_A": 2.568, "bader_charge_e": -1.07, "mean_born_charge_e": -1.72, "shift_against_O_pm_per_MV_per_cm": -0.07}}, "largest_shear_stress_that_the_held_shape_leaves_GPa": 0.5, "anions'_mean_tetragonal_shift_along_a_b_c_A": [0.32, 0.0, 0.01], "vacancies'_and_guest_anions'_sites": [{"what": "Se", "bonded_sites": ["Hf", "Hf", "Hf", "Hf"]}], "effective_polar_frequency_per_cm": 216, "ions'_part_of_the_permittivity_33": {"linear": 50.7, "between fields of ±1 MV/cm": 50.8}}}, "monoclinic (P2₁/c)": {"mean_static_permittivity": {"r²SCAN+rVV10": 18.1, "r²SCAN": 18.6, "PBEsol": 19.2, "LDA": 18.3, "HSE06": 17.8}, "static_permittivity's_principal_values": {"r²SCAN+rVV10": [14.9, 18.8, 20.7], "r²SCAN": [15.3, 19.2, 21.2], "PBEsol": [15.6, 19.8, 22.0], "LDA": [14.9, 18.9, 21.1], "HSE06": [14.9, 18.3, 20.2]}, "mean_optical_permittivity": {"r²SCAN+rVV10": 4.73, "r²SCAN": 4.69, "PBEsol": 5.12, "LDA": 5.16, "HSE06": 4.4}, "Hill_bulk_and_shear_moduli_GPa": {"r²SCAN+rVV10": [188, 104]}, "gap_eV": {"r²SCAN+rVV10": 3.48, "r²SCAN": 3.48, "PBEsol": 2.9, "LDA": 2.81, "HSE06": 4.33}, "lattice_constants_A": {"r²SCAN+rVV10": [5.233, 5.103, 5.223], "r²SCAN": [5.267, 5.126, 5.225], "PBEsol": [5.245, 5.107, 5.218], "LDA": [5.19, 5.06, 5.18], "HSE06": [5.275, 5.14, 5.219]}, "what_explains_them_in_r²SCAN+rVV10": {"angles_deg": [90.0, 90.0, 99.1], "volume_per_cation_site_A3": 34.44, "density_g_per_cm3": 10.245, "by_element": {"Hf": {"coordination": 6.7, "bond_A": 2.132, "bader_charge_e": 2.71, "mean_born_charge_e": 5.15, "shift_against_O_pm_per_MV_per_cm": 0.51}, "O": {"coordination": 3.4, "bond_A": 2.131, "bader_charge_e": -1.36, "mean_born_charge_e": -2.59}, "Se": {"coordination": 3.6, "bond_A": 2.55, "bader_charge_e": -1.05, "mean_born_charge_e": -1.68, "shift_against_O_pm_per_MV_per_cm": 0.1}}, "largest_shear_stress_that_the_held_shape_leaves_GPa": 1.3, "vacancies'_and_guest_anions'_sites": [{"what": "Se", "bonded_sites": ["Hf", "Hf", "Hf"]}], "effective_polar_frequency_per_cm": 336, "ions'_part_of_the_permittivity_33": {"linear": 14.0, "between fields of ±1 MV/cm": 14.0}}}}, "changes": {"from": "HfO2, stress-free", "the polar phase's mean static permittivity": {"r²SCAN+rVV10": 0.8, "r²SCAN": 0.9, "PBEsol": 0.8, "LDA": 0.7, "HSE06": 0.9, "methods_agree_on_the_sign": "yes"}, "the polar phase's e33, in C/m²": {"r²SCAN+rVV10": -0.05, "r²SCAN": -0.08, "PBEsol": -0.03, "LDA": -0.02, "HSE06": -0.09, "methods_agree_on_the_sign": "yes"}, "the polar phase's d33 with its plane clamped, in pm/V": {"r²SCAN+rVV10": -0.32, "r²SCAN": -0.38, "PBEsol": -0.28, "LDA": -0.25, "HSE06": -0.43, "methods_agree_on_the_sign": "yes"}, "the tetragonal phase's mean static permittivity": {"r²SCAN+rVV10": -42.4, "r²SCAN": -94.6, "PBEsol": -58.5, "LDA": -24.1, "methods_agree_on_the_sign": "yes"}, "the monoclinic phase's mean static permittivity": {"r²SCAN+rVV10": 0.8, "r²SCAN": 1.0, "PBEsol": 1.0, "LDA": 0.8, "HSE06": 0.8, "methods_agree_on_the_sign": "yes"}}, "r²SCAN+rVV10_structure_of_the_polar_phase": {"cell_A": [[10.506, 0.0, 0.0], [0.0, 10.086, 0.0], [0.0, 0.0, 10.111]], "fractional_positions": {"Hf": "0.9858 0.9925 0.9985; 0.9856 0.9914 0.4954; 0.0238 0.7538 0.7511; 0.0158 0.7592 0.2479; 0.9858 0.4939 0.0007; 0.9827 0.4896 0.5031; 0.0149 0.2551 0.7522; 0.0168 0.2591 0.2519; 0.7786 0.9528 0.7401; 0.7677 0.9940 0.2496; 0.7341 0.7567 0.0020; 0.7337 0.7532 0.4919; 0.7644 0.4877 0.7523; 0.7684 0.4909 0.2576; 0.7369 0.2695 0.0188; 0.7304 0.2546 0.5079; 0.4876 0.9958 0.9970; 0.4838 0.9933 0.4965; 0.5158 0.7571 0.7474; 0.5155 0.7619 0.2476; 0.4821 0.4948 0.0018; 0.4827 0.4946 0.4975; 0.4951 0.2726 0.7461; 0.5162 0.2609 0.2540; 0.2672 0.9920 0.7491; 0.2673 0.9933 0.2477; 0.2366 0.7634 0.0011; 0.2342 0.7603 0.4978; 0.2608 0.4946 0.7477; 0.2661 0.4928 0.2492; 0.2329 0.2597 0.0002; 0.2306 0.2589 0.4984", "O": "0.8761 0.8415 0.8767; 0.8908 0.8419 0.6172; 0.8671 0.8540 0.3705; 0.8832 0.8578 0.1227; 0.9362 0.5863 0.8152; 0.8129 0.5853 0.5660; 0.9340 0.5908 0.3222; 0.8169 0.5898 0.0713; 0.8706 0.3607 0.8862; 0.8825 0.3554 0.6288; 0.8674 0.3519 0.3808; 0.8847 0.3603 0.1329; 0.9463 0.0735 0.8111; 0.8150 0.0746 0.5496; 0.9390 0.0869 0.3129; 0.8198 0.0946 0.0698; 0.6213 0.8926 0.8719; 0.6355 0.8896 0.6194; 0.6163 0.8962 0.3715; 0.6350 0.8972 0.1226; 0.6865 0.6619 0.8147; 0.5636 0.6640 0.5627; 0.6829 0.6620 0.3141; 0.5652 0.6642 0.0659; 0.6130 0.4001 0.8811; 0.6222 0.4052 0.6267; 0.6192 0.3959 0.3791; 0.6307 0.4028 0.1328; 0.5537 0.1699 0.5533; 0.6861 0.1645 0.3159; 0.5686 0.1642 0.0709; 0.3708 0.8573 0.8736; 0.3850 0.8585 0.6238; 0.3666 0.8567 0.3728; 0.3852 0.8591 0.1227; 0.4334 0.5898 0.8165; 0.3161 0.5934 0.5691; 0.4345 0.5913 0.3157; 0.3154 0.5924 0.0699; 0.3611 0.3620 0.8743; 0.3730 0.3607 0.6193; 0.3662 0.3567 0.3733; 0.3833 0.3555 0.1238; 0.4332 0.0953 0.8185; 0.3139 0.0906 0.5676; 0.4338 0.0893 0.3151; 0.3176 0.0906 0.0662; 0.1230 0.8948 0.8756; 0.1353 0.8937 0.6242; 0.1176 0.8940 0.3725; 0.1341 0.8973 0.1243; 0.1866 0.6616 0.8224; 0.0707 0.6562 0.5714; 0.1836 0.6612 0.3178; 0.0670 0.6647 0.0673; 0.1160 0.3951 0.8750; 0.1297 0.3927 0.6261; 0.1163 0.3958 0.3755; 0.1333 0.3961 0.1252; 0.1861 0.1633 0.8168; 0.0636 0.1614 0.5669; 0.1848 0.1618 0.3172; 0.0664 0.1630 0.0665", "Se": "0.7070 0.1750 0.7867"}}, "notes_on_the_results": {"doubts": ["In every method the tetragonal cell has distorted with the cell's own period, and only 22 to 47% of the Hf and Zr that could have eight bonds keep them. That can halve its permittivity.", "In r²SCAN+rVV10 the tetragonal cell would deform if it were wholly free, so its permittivity is only that of a held cell. The other methods weren't tested for that."]}, "run_times": ["one phase's search with PET-MAD, and its r²SCAN+rVV10 relaxations in our DFT code, 6 runs (96 atoms): 168 to 2,800 s each on 8 vCPUs (AMD EPYC, Intel Xeon).", "r²SCAN+rVV10 relaxations and responses to fields and strains, for 3 phases, in our DFT code (96 atoms): 3,875 s on 16 vCPUs (AMD EPYC).", "the phases relaxed again in r²SCAN, in our DFT code, with steps from PET-MAD (96 atoms): 365 s on 8 vCPUs (Intel Xeon).", "r²SCAN relaxations and responses to fields and strains, for 3 phases, in our DFT code (96 atoms): 3,023 s on 16 vCPUs (Intel Xeon).", "the phases relaxed again in PBEsol, in our DFT code, with steps from PET-MAD (96 atoms): 305 s on 8 vCPUs (Intel Xeon).", "PBEsol relaxations and responses to fields and strains, for 3 phases, in our DFT code (96 atoms): 1,729 s on 16 vCPUs (AMD EPYC).", "the phases relaxed again in LDA, in our DFT code, with steps from PET-MAD (96 atoms): 270 s on 8 vCPUs (Intel Xeon).", "LDA relaxations and responses to fields and strains, for 3 phases, in our DFT code (96 atoms): 2,090 s on 16 vCPUs (AMD EPYC).", "HSE06 relaxations and responses to fields and strains, for 3 phases, in our DFT code (96 atoms): 541 s on one H100."]}